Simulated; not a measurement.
{"property": "adsorption energy", "adsorbate": "MoF6", "adsorbate_name": "molybdenum hexafluoride", "adsorbate_formula": "F6Mo", "surface": "bare Pt(111)", "series": ["Adsorption of compounds of Mo on bare Pt(111), changing the ligands", "Adsorption of the compounds MF6 on bare Pt(111), changing the central atom M", "Adsorption of MoF6 on the close-packed faces of bare metals, changing the metal"], "definition": "The energy of the slab with one adsorbate, less those of the relaxed clean slab and the free adsorbate, so that a negative one means binding. It has no zero-point, thermal or spin–orbit term.", "method": "Plane-wave PAW DFT, with a dipole correction and Gaussian smearing of 0.2 eV, extrapolated to none. r²SCAN+rVV10 relaxed the slabs at a cutoff of 570 eV with a Γ-centred 3×3 mesh. rev-vdW-DF2 and vdW-DF2 each relaxed the lowest structure and its references again, with no search of its own (so a looser form may be lower in it) and with the slab scaled to its own lattice, at 510 eV (570 for vdW-DF2). The free adsorbate is in a box, at Γ with 0.01 eV of smearing. The DFT code's cutoffs are the middle of a smooth edge, and its single points have its search for lower electronic states. The slab's runs have no spin, and that with the adsorbate was tested for a magnetic state.", "slab": "The slab was cut from the bulk crystal, with 4 atomic layers. The lowest 2 are held at the bulk's places. Its cell has 64 Pt, and one adsorbate on one side, which is 0.94 per nm².", "search": "The learned potential PET-MAD with D3 and another learned potential proposed poses from 240 starts and 48 further moves. DFT took a few steps in 10 trials, and went on to relax 2. The search was for the whole molecule, and didn't look for its reactions, whose products may lie much lower. Starts were put in contact, so a barrier may lie between the gas and a structure here.", "known_errors": "Against 16 measured energies of NH₃ and small organic molecules on Cu, Ag, Au and Pt, r²SCAN+rVV10 failed our check. It missed them by 0.22 eV on average (31% of their mean), always binding too strongly, and changes between like cases by 0.22 eV (42%). The other methods' errors in the energies were 11% in rev-vdW-DF2, 34% in vdW-DF2 and 55% in RPBE (4 cases). None of those adsorbates had F or Mo. Against the RPA on its own structures, on Cu, Ru, Mo and TiN, r²SCAN+rVV10 bound molecules more strongly by 0.42 eV on average (44%, in 38 cases), and atoms and radicals by 0.45 eV (12%, in 17). rev-vdW-DF2 did so by 21% and 13%. In 70 random cases, two searches that were at least as thorough as this one differed by over 0.05 eV in five (by up to 1.2 eV, or about 50%), and in a sixth only one of them found a minimum with the molecule whole. So a lower structure is missed in a few per cent or more. In 25 cases, 1.3 to 2 times the area moved the energy by 0.02 eV on average (1%), and 0.19 at most. On ten metallic faces two more held layers moved CO's and O's energies by 0.06 eV on average (2%), and by 0.13 at most.", "notes": ["The energies here count from the unsheared slab, with the crystal's own stacking."], "adsorption_energy_eV": {"r²SCAN+rVV10": -0.64, "rev-vdW-DF2": -0.42, "vdW-DF2": -0.56}, "agreement": "The 3 functionals agree on the sign. They span 0.22 eV, or 34% of r²SCAN+rVV10's value.", "log10_of_the_desorption_rate_per_s": {"about": "Only an estimate, which takes the binding energy for the barrier. Its prefactor of 1e16 per second is assumed, and could be off by two or three powers of ten. Each 0.1 eV of error in the energy is about another, and r²SCAN+rVV10 mostly binds too strongly, so the true rate is probably higher, and may lie outside the range. A reaction may come first.", "150 °C": {"r²SCAN+rVV10": 8, "range_over_the_functionals": [8, 11]}, "300 °C": {"r²SCAN+rVV10": 10, "range_over_the_functionals": [10, 12]}}, "in_r²SCAN+rVV10": {"geometry": {"about": "A bond here is a distance within 0.4 Å of the sum of two covalent radii, or 0.3 Å with H, and a partial one within about 0.7 Å.", "binding": "Its F is near enough to the surface's Pt for a long or partial bond.", "bonds_to_the_surface": {"adsorbate F (which had bonds to 1 Mo) to surface Pt": {"ang": [2.61], "bond_index_ICOBI": [0.04]}}, "height_of_its_lowest_F_over_the_outermost_Pt_ang": 2.61, "its_most_changed_bonds_free_and_adsorbed_ang": {"Mo–F": [[1.829, 1.868], [1.829, 1.868], [1.829, 1.868], [1.829, 1.833]]}, "largest_move_in_the_slab_but_for_H_ang": {"Pt": 0.02}, "shortest_distance_to_its_periodic_images_ang": 8.48}, "parts_of_the_energy_eV": {"straining_the_slab": 0.01, "straining_the_adsorbate": 0.08, "joining_the_two_in_those_shapes": -0.73}, "rVV10's_term_within_the_whole_eV": -0.36, "bader_charges_e": {"net_on_the_adsorbate's_atoms": -0.37, "at_its_closest_bonds_before_and_after": {"adsorbate F (which had bonds to 1 Mo)": [-0.54, -0.61], "surface Pt": [-0.05, 0.03]}}, "dipole_of_the_free_adsorbate_debye": 0.0, "work_function_clean_and_covered_eV": [5.82, 6.26], "d_band_centre_of_the_clean_site_from_the_fermi_level_eV": {"Pt": -2.36}, "other_relaxed_structures": [{"binding": "Its Mo is bonded to 1 Pt of the surface.", "closest_bonds": ["adsorbate Mo (which had bonds to 6 F) to surface Pt, 3.30 Å"], "energy_from_the_same_zero_eV": -0.24}], "structure": {"about": "In Å, from the slab's nearest atom, with z along the outward normal.", "cell_ang": [[11.102, 0.0, 0.0], [-5.551, 9.615, 0.0], [0.0, 0.0, 28.0]], "adsorbate": ["Mo -1.40 0.80 3.72", "F -2.70 1.57 4.76", "F -0.10 0.04 2.61", "F -0.08 1.55 4.75", "F -1.38 2.31 2.62", "F -1.41 -0.72 4.75", "F -2.71 0.06 2.62"], "nearest_atoms_of_the_slab": ["Pt 0.00 0.00 0.00", "Pt -2.80 0.00 0.00", "Pt -1.40 2.43 0.00", "Pt -1.40 -2.41 0.00", "Pt 1.38 2.42 0.00", "Pt -4.19 2.42 0.00", "Pt 1.38 -2.40 0.00", "Pt -5.57 0.01 0.00", "Pt -0.01 4.82 0.00", "Pt 2.77 0.01 0.00", "Pt -4.18 -2.40 0.00", "Pt -2.79 4.82 0.00"]}}, "as_the_other_functionals_relaxed_it": {"rev-vdW-DF2": {"lattice_longer_by_percent": 0.7, "binding": "No atom of it is within bonding distance of the surface, and it has no ordinary hydrogen bond.", "distance_from_its_F_to_Pt_ang": 2.78}, "vdW-DF2": {"lattice_longer_by_percent": 4.9, "binding": "No atom of it is within bonding distance of the surface, and it has no ordinary hydrogen bond.", "distance_from_its_F_to_Pt_ang": 2.81}}, "orbital_levels_from_the_vacuum_eV": {"about": "An empty level within 1.2 eV of the vacuum is left out.", "r²SCAN+rVV10": {"free_adsorbate": {"highest_filled": -11.13, "lowest_empty": -6.26}}}, "runs_below": "They are those on the slab with its adsorbate, and any that ran out of memory. The references' had like inputs, and are left out with their warnings. The first steps were stopped after six on purpose, which the DFT code can call a failure.", "run_times": ["relaxations with a learned potential, and not DFT (71 atoms): 21 s on one shared H100.", "search for poses with the learned potential PET-MAD-S 1.6.0 and D3 (71 atoms): 889 s on 16 vCPUs (AMD EPYC).", "r²SCAN+rVV10 first steps from several poses in the DFT code, 3 runs (71 atoms): 1,045 to 5,369 s each on 8 vCPUs (AMD EPYC, Intel Xeon).", "r²SCAN+rVV10 single point (71 atoms): 3,576 s on 16 vCPUs (AMD EPYC).", "r²SCAN+rVV10 single point (71 atoms): 932 s on 8 vCPUs (Intel Xeon).", "rev-vdW-DF2 relaxation (71 atoms): 1,023 s on 8 vCPUs (Intel Xeon).", "rev-vdW-DF2 single point (71 atoms): 205 s on 8 vCPUs (AMD EPYC).", "vdW-DF2 relaxation (71 atoms): 517 s on 8 vCPUs (AMD EPYC).", "vdW-DF2 single point (71 atoms): 119 s on 16 vCPUs (AMD EPYC)."]}